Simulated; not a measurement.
{"formula": "K3CaCe2O6", "space_group": "C2/m", "property": "relaxed structure and formation energy", "method": {"name": "r²SCAN+U (U = 1 eV on Ce)", "program": "dft", "known_error": "On oxides and halides of Ce and uranium in our tests, it missed measured formation enthalpies by 0.04 eV per atom on average."}, "notes": ["A learned potential took the relaxation's first steps, and DFT finished it. No distortion of lower symmetry was looked for, except any that an order of spins or orbitals brings, so the crystal may be unstable against one.", "The hull is built from a list of measured and predicted phases of these elements, in the same method. Most of those were relaxed by a learned potential and then loosely by DFT, which in a few left the potential's cell as it was.", "The energies of the metals with a U, and of O₂, F₂ and Cl₂, each have a shift that is fitted to measured formation enthalpies.", "The states at the Fermi level are averaged over about 0.1 eV.", "A label such as K1 counts that element's sites, in the structure's order.", "The formation energy is relative to bcc K, fcc Ca, Ce's fitted energy and O₂'s fitted energy.", "Our list of phases has no other structure of this formula, so none was compared.", "The electrons with a U may settle in several states, and this is the lowest that a search found in this cell. The moment on Ce is the spin alone, without the orbital moment, which opposes the spin and is usually larger.", "r²SCAN+U can choose the wrong magnetic order, or give one to a crystal that really has none."], "caution": "Some of these results are doubtful; see the notes after them.", "values": {"formation_energy_eV_per_atom": -2.898, "energy_above_hull_meV_per_atom": 0, "band_gap_eV": 0.0, "states_at_fermi_level_per_eV_per_atom": 0.66, "unenhanced_sommerfeld_coefficient_mJ_per_K2_per_mol_of_atoms": 1.55, "density_g_per_cm3": 4.35, "volume_Å3_per_atom": 16.99, "magnetic_order": "ferromagnetic", "kind_of_order_is_decided_in_this_method": false, "net_moment_μB_per_formula_unit": 1.0, "dimensions_of_bonding": 3, "is_polar": false, "nearest_neighbours_Å": {"Ce–O": 2.34, "Ca–O": 2.42, "K–O": 2.77}, "neighbours": {"K1": "6 O (2 at 2.77 and 4 at 2.84 Å) [KO₆ octahedron, angles 78 to 102°]", "K2": "6 O (2 at 2.80, 2 at 2.81 and 2 at 2.84 Å) [KO₆ octahedron, angles 77 to 104°]", "Ca": "6 O (2 at 2.42 and 4 at 2.43 Å) [CaO₆ octahedron, angles 82 to 98°]", "Ce": "6 O at 2.34 Å [CeO₆ octahedron, angles 81 to 97°]", "O1": "2 Ce at 2.34 Å, 1 Ca at 2.42 Å and 3 K (1 at 2.77 and 2 at 2.81 Å)", "O2": "2 Ce at 2.34 Å, 1 Ca at 2.43 Å and 3 K (1 at 2.80 and 2 at 2.84 Å)"}, "shortest_distances_of_other_pairs_Å": {"K–K": 3.46, "Ca–Ce": 3.56, "Ce–Ce": 3.56, "K–Ca": 3.69, "K–Ce": 3.71}, "lowest_mixture_of_other_formulas": [{"formula": "K4CaCe3O8", "space_group": "R-3m", "share_of_atoms": 0.667, "formation_energy_eV_per_atom": -2.916, "structure_is_from": "Alexandria"}, {"formula": "K2CeO3", "space_group": "C2/m", "share_of_atoms": 0.25, "formation_energy_eV_per_atom": -2.691, "structure_is_by_analogy": true}, {"formula": "CaO", "space_group": "Fm-3m", "share_of_atoms": 0.083, "formation_energy_eV_per_atom": -3.293, "structure_is_from": "the Materials Project"}], "energy_above_that_mixture_meV_per_atom": -6}, "structure": {"cell": {"a": 6.17, "b": 10.685, "c": 6.518, "beta": 108.35}, "sites": [["K", "2a", 0, 0, 0], ["K", "4g", 0, 0.3381, 0], ["Ca", "2d", 0, 0.5, 0.5], ["Ce", "4h", 0, 0.1669, 0.5], ["O", "4i", 0.2197, 0, 0.6895], ["O", "8j", 0.2352, 0.3281, 0.6902]], "relaxed_in": "r²SCAN+U (U = 1 eV on Ce)", "before_relaxation": {"source": "a calculated one from the Alexandria database", "space_group": "C2/m", "cell": {"a": 6.214, "b": 10.761, "c": 6.58, "beta": 108.33}, "sites": [["K", "2a", 0, 0, 0], ["K", "4g", 0, 0.3373, 0], ["Ca", "2d", 0, 0.5, 0.5], ["Ce", "4h", 0, 0.1669, 0.5], ["O", "4i", 0.2178, 0, 0.6882], ["O", "8j", 0.2354, 0.3273, 0.6884]]}}, "notes_on_the_results": {"notes": ["Through its 6 O, Ca shares edges with 6 Ce. Through its 6 O, Ce shares edges with 3 Ca and 3 Ce. That count leaves out K.", "The relaxed crystal is itself among the listed phases, one from Alexandria.", "The magnetic order is undecided, since the lowest states are too close to rank with confidence.", "Occupations of the f shells' natural orbitals, out of 1 for each spin, with U = 1 eV on Ce: Ce, majority 0.50, 0.09, 0.06 × 2, 0.03, 0.02 × 2 and minority 0.07, 0.05 × 2, 0.03, 0.02 × 2, 0.00.", "Any gap is under 0.05 eV. Its Fermi level lies about 0.1 eV above a gap of about 2.4 eV, with 1 electron between them for every 12 atoms, and about 0.1 eV below a gap of about 1.0 eV, with 1 hole between them for every 12 atoms.", "The crystal comes out as a metal with its U, which suits insulators: a U favours moments, and an order of charges or orbitals that would open a gap can be missed."]}, "run_times": {"relaxation_and_ground_state": ["The learned potential PET-MAD, first guess at the structure, which DFT may not use (12 atoms): 15 s on 4 vCPUs (AMD EPYC).", "r²SCAN+U single point, 5 runs (12 atoms): from 30 s (3×3×3 k-mesh, spin-polarised, light settings) to 70 s (45 k-points, spin-polarised) on 4 vCPUs (Intel Xeon), summing to 3.9 min.", "r²SCAN+U single point, 20 runs (spin-polarised): from 14 s (12 atoms, 160 k-points, light settings) to 5.0 min (48 atoms, 40 k-points, light settings) on 16 vCPUs, summing to 25 min.", "r²SCAN+U search for the lowest filling of the orbitals, 2 runs (12 atoms, 18 k-points, spin-polarised, light settings): 22 to 26 s each on 4 vCPUs (Intel Xeon).", "r²SCAN+U relaxation (12 atoms, 192 k-points, spin-polarised, 6 steps): 78 s on 16 vCPUs (AMD EPYC).", "r²SCAN+U single point with band energies, 2 runs (12 atoms, 8×8×8 k-mesh, spin-polarised): 49 s (bands at 308 k-points) and 1.7 min (bands at 25 k-points) on 16 vCPUs.", "Together these used 7.9 vCPU-hours."]}}